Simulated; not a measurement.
{"formula": "Na3Ag(CO3)2", "space_group": "C2/m", "property": "electric field gradients and quadrupole couplings", "method": {"name": "r²SCAN", "program": "dft", "known_error": "In our tests on 74 crystals, 83 quadrupole couplings of various elements lay typically 10% from the measured ones, and within 25% four times in five, though small ones can be far off."}, "notes": ["The gradients are for atoms at rest. Vzz is the tensor's principal value of largest size. A coupling is the size of eQVzz/h, for the isotope's tabulated quadrupole moment Q (Stone, IAEA, INDC(NDS)-0833, 2021). A site's number counts its element's sites in the structure's order.", "The remaining notes are on the crystal's structure and ground state.", "r²SCAN puts Cu's and Ag's filled d levels too high, so such a compound's gap is typically 0.8 to 1.5 eV too narrow, and can close."], "caution": "Some of these results are doubtful; see the notes after them.", "structure": {"cell": {"a": 9.034, "b": 5.29, "c": 6.153, "beta": 106.85}, "sites": [["Na", "2a", 0, 0, 0], ["Na", "4i", 0.3307, 0, 0.7555], ["Ag", "2c", 0, 0, 0.5], ["C", "4i", 0.3463, 0, 0.2399], ["O", "4i", 0.2319, 0, 0.3236], ["O", "8j", 0.0951, 0.2906, 0.8053]], "relaxed_in": "r²SCAN", "starting_structure": "a calculated one, made by putting other elements into a structure from the Materials Project or the Crystallography Open Database and relaxing it with the learned potential PET-OMat"}, "values": {"sites": {"Na1": {"Vzz_1e21_V_per_m2": 0.77, "asymmetry": 0.2, "Vzz_axis": "towards a neighbouring O", "isotope": "23Na", "quadrupole_coupling_size_MHz": 1.94, "highest_NQR_line_MHz": 0.975}, "Na2": {"Vzz_1e21_V_per_m2": 0.45, "asymmetry": 0.24, "Vzz_axis": "along c", "isotope": "23Na", "quadrupole_coupling_size_MHz": 1.12, "highest_NQR_line_MHz": 0.565}, "Ag": {"Vzz_1e21_V_per_m2": 10.5, "asymmetry": 0.29}, "C": {"Vzz_1e21_V_per_m2": 3.03, "asymmetry": 0.09}, "O1": {"Vzz_1e21_V_per_m2": -12.7, "asymmetry": 0.95, "isotope": "17O", "quadrupole_coupling_size_MHz": 7.85, "highest_NQR_line_MHz": 2.1}, "O2": {"Vzz_1e21_V_per_m2": -12.2, "asymmetry": 0.95, "isotope": "17O", "quadrupole_coupling_size_MHz": 7.52, "highest_NQR_line_MHz": 2.0}}}, "ground_state": {"method": "r²SCAN", "program": "dft", "energy_above_hull_meV_per_atom": 49, "magnetic_order": "none"}, "notes_on_the_results": {"notes": ["Where the asymmetry is near 1, Vzz's sign and axis say little."]}, "run_times": {"this_property": ["r²SCAN single point with electric field gradients (12 atoms, 288 k-points): 18 s on 4 vCPUs (Intel Xeon)."]}}